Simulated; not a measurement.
{"formula": "Li13Si4", "space_group": "Pbam", "property": "optical response and colour of a metal", "method": {"name": "r²SCAN", "program": "dft", "known_error": "In our tests on 21 metals, its reflectance near 633 nm missed the measured one by 4 percentage points in the median, but by 19 to 28 in copper, TiN and AuAl₂, and in an earlier test by 38 in VN."}, "notes": ["The spectrum is that of independent particles, without local fields or spin–orbit coupling. The free electrons' damping isn't calculated, but taken as 0.1 eV. The transitions between bands are smeared by 0.1 eV, and their lifetimes, which would smooth peaks and dips, are left out.", "A reflectance is a flat surface's at normal incidence, and the colour is that of its mirror reflection in daylight. They and ε are means over polarisations. The film is free-standing and has that mean ε, and the sunlight is AM1.5G. The sphere is far smaller than the wavelength, and a value for a range is a mean over photon energy. The dip is the lowest clear local minimum from 390 to 750 nm, and its place is only rough.", "The lowest plasmon is taken as the first energy at which ε₁ rises through zero with an ε₂ under 2, or under 5 if that zero is sharp. The strongest peak of energy loss can lie far higher. Over 8 eV ε₁ often grazes zero, so the plasmon can be many eV wide, and another zero could have counted. Its energy hasn't been tested against measurement."], "structure": {"cell": {"a": 7.918, "b": 15.099, "c": 4.436}, "sites": [["Li", "2a", 0, 0, 0], ["Li", "4g", 0.0963, 0.3041, 0], ["Li", "4g", 0.1506, 0.4726, 0], ["Li", "4g", 0.2291, 0.6517, 0], ["Li", "4h", 0.0924, 0.7446, 0.5], ["Li", "4h", 0.0943, 0.1069, 0.5], ["Li", "4h", 0.2418, 0.905, 0.5], ["Si", "4g", 0.0835, 0.8403, 0], ["Si", "4h", 0.0737, 0.5682, 0.5]], "relaxed_in": "r²SCAN", "starting_structure": "a measured one from the Crystallography Open Database"}, "values": {"unscreened_plasma_energy_of_free_electrons_eV": 2.22, "least_unscreened_plasma_energy_over_polarisations_eV": 1.32, "polarisation_of_plasmon_and_onset": "along c", "lowest_plasmon_eV": 13.12, "interband_onset_eV": null, "reflectance_percent": {"450 nm": 42, "550 nm": 43, "633 nm": 37, "650 nm": 37}, "permittivity_at_633_nm": {"ε1": 11, "ε2": 9.7}, "dip_in_reflectance": {"wavelength_nm": 420, "reflectance_percent": 37}, "interband_ε2": {"0.5 eV": 6.3, "0.75 eV": 8.4, "1 eV": 12, "1.25 eV": 11, "1.5 eV": 9.1, "2 eV": 9.9, "3 eV": 11, "5 eV": 6.5}, "colour_CIELAB": {"L*": 71, "a*": -6, "b*": 0, "C*": 6}, "sunlight_absorbed_by_an_opaque_piece_percent": 60, "daylight_through_a_10_nm_film_percent": 32, "width_of_hyperbolic_range_eV": 0.38, "absorption_of_a_small_sphere_in_water_um2_per_um3": {"400 to 700 nm": 13, "700 to 1350 nm": 6.5}, "mean_interband_ε2_from_800_to_2500_nm": 9.5}, "ground_state": {"method": "r²SCAN", "program": "dft", "energy_above_hull_meV_per_atom": 0, "magnetic_order": "none"}, "notes_on_the_results": {"notes": ["The free electrons' plasma energy is 2.22 eV (1.8 along a, 1.3 along b and 3.1 along c). The plasmon is given for light polarised along c, where the crystal conducts best. That polarisation's ε₁ first rises through zero at 0.87 eV, but with an ε₂ of 6.5 that is too damped to count as a plasmon. The lowest zero that is sharp, or has little loss, is the plasmon at 13.12 eV.", "Up to 8 eV, the mean ε₂ of the transitions between bands has local peaks of 11 at 1.0 eV, 16 at 2.5 eV and 12 at 3.6 eV. For light polarised along c, the ε₂ of the transitions between bands is already over 1 at 0.3 eV, the lowest energy that is looked at, so no onset is given. A clear window, in which it stays under 1 just above the plasmon, is looked for only where the plasmon lies under 5 eV.", "Between 0.5 and 5 eV, a small sphere of it in water absorbs with its most prominent peak at 1.48 eV, where its cross-section for each volume is 8.4 μm² per μm³ and ε is 4.0 + 7.3i for the polarisation that absorbs most. By 5 eV that cross-section has risen further, to 81. The sphere's plasmon needs ε₁ near −3.5 and a small ε₂.", "From 0.37 eV to 0.75 eV the crystal is hyperbolic: ε₁ is negative for one polarisation and positive for another, and in both larger in size than ε₂. The loss matters least at 0.60 eV, where ε is 12 + 7.4i along a, 19 + 4.0i along b and −20 + 9.6i along c. Its lower end is set by the positive ε₁, and just beyond it ε is 5.9 + 6.1i along b. Its upper end is set by the negative ε₁, and just beyond it ε is −5.8 + 5.8i along c."]}, "run_times": {"this_property": ["r²SCAN single point with independent-particle optics (34 atoms, 112 k-points, 159 empty bands): 17 min on 16 vCPUs (AMD EPYC)."]}}